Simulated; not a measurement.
{"formula": "BaSrTe4", "space_group": "P4/nbm", "property": "phonon spectrum", "method": {"name": "harmonic phonons by finite displacements in r²SCAN+rVV10", "program": "The DFT code for the forces and phonopy 4.13 for the interpolation, with our own scripts for the force constants and sums", "known_error": "In our tests of r²SCAN on insulators without moments, the highest optical frequency at Γ, without any longitudinal shift, was typically 1.3% from the measured one (91 crystals) and the entropy at 298 K 1.2% (62), with nine in ten within about 6 and 4%, but one soft polar mode was 30% too low."}, "notes": ["The force constants are from frozen waves at 6 distinct wavevectors, on a superlattice that is at least 14 Å across.", "The LO–TO splitting is from Born charges and ε∞ found by perturbation theory with r²SCAN.", "The sums over the modes are given whether or not the crystal survives to each temperature, and leave out anharmonicity and thermal expansion.", "An instability between the calculated wavevectors could be missed, as could a weak one to a uniform strain.", "The Debye temperature is that of a Debye spectrum with the same mean frequency, and can lie far from the usual one, which rests on the sound waves.", "The dispersion's lines are in the reciprocal axes of the conventional cell, and run from Γ up to the wave that doubles the primitive cell. A point with * is interpolated, which is least sure for the lowest branches, and can make a real mode imaginary. At ζ = 0 the longitudinal modes have their shift for that direction.", "The values leave out spin–orbit coupling.", "The remaining notes are on the crystal's structure and ground state.", "Without spin–orbit coupling, a narrow gap in r²SCAN+rVV10 of a compound of Sb, Te, Hg or Tl can be too wide as well as too narrow."], "structure": {"origin_choice": 2, "cell": {"a": 7.109, "c": 8.662}, "sites": [["Ba", "2a", 0.25, 0.25, 0], ["Sr", "2b", 0.25, 0.25, 0.5], ["Te", "8m", 0.1113, 0.8887, 0.2623]], "relaxed_in": "r²SCAN+rVV10", "starting_structure": "a calculated one from the Alexandria database"}, "values": {"has_imaginary_modes": false, "highest_frequency_cm-1": 182, "optical_frequencies_at_gamma_cm-1": [28, 47, 47, 51, 51, 66, 66, 68, 71, 72, 78, 78, 79, 79, 79, 86, 88, 88, 103, 103, 104, 104, 108, 116, 116, 117, 117, 124, 138, 173, 175, 181, 182], "frequencies_at_zone_boundary_cm-1": {"Z": [35, 35, 36, 36, 48, 51, 54, 54, 54, 55, 55, 55, 69, 70, 75, 75, 78, 78, 98, 98, 101, 105, 105, 106, 106, 113, 113, 116, 116, 118, 129, 146, 173, 175, 181, 182], "M": [37, 37, 39, 39, 41, 41, 45, 45, 58, 58, 64, 64, 72, 72, 82, 82, 85, 85, 87, 87, 90, 90, 104, 104, 106, 106, 118, 118, 120, 120, 128, 128, 176, 176, 176, 176], "R": [38, 38, 41, 41, 50, 50, 51, 51, 59, 59, 65, 65, 78, 78, 80, 80, 85, 85, 85, 85, 97, 97, 99, 99, 106, 106, 114, 114, 118, 118, 126, 126, 177, 177, 177, 177], "A": [42, 42, 43, 43, 51, 51, 54, 54, 60, 60, 62, 62, 63, 63, 66, 66, 89, 89, 91, 91, 101, 101, 102, 102, 109, 109, 114, 114, 116, 116, 123, 123, 176, 176, 176, 176], "X": [44, 44, 48, 48, 51, 51, 54, 54, 56, 56, 66, 66, 66, 66, 70, 70, 82, 82, 89, 89, 95, 95, 101, 101, 105, 105, 115, 115, 121, 121, 130, 130, 177, 177, 178, 178]}, "dispersion_cm-1": {"(ζ, 0, 0)": {"ζ = 0": [0, 0, 0, 28, 47, 47, 51, 51, 66, 66, 68, 71, 72, 78, 78, 79, 79, 79, 86, 88, 89, 103, 103, 104, 104, 108, 116, 117, 117, 124, 135, 138, 173, 175, 181, 182], "ζ = 1/4*": [23, 26, 36, 41, 47, 48, 49, 52, 62, 63, 64, 69, 71, 71, 74, 75, 84, 87, 88, 92, 92, 97, 101, 102, 103, 109, 115, 115, 117, 126, 131, 134, 174, 175, 180, 181], "ζ = 1/2": [44, 44, 48, 48, 51, 51, 54, 54, 56, 56, 66, 66, 66, 66, 70, 70, 82, 82, 89, 89, 95, 95, 101, 101, 105, 105, 115, 115, 121, 121, 130, 130, 177, 177, 178, 178]}, "(ζ, ζ, 0)": {"ζ = 0": [0, 0, 0, 28, 47, 47, 51, 51, 66, 66, 68, 71, 72, 78, 78, 79, 79, 79, 86, 88, 89, 103, 103, 104, 104, 108, 116, 117, 117, 124, 135, 138, 173, 175, 181, 182], "ζ = 1/4*": [21, 32, 42, 43, 44, 50, 54, 55, 56, 64, 64, 65, 67, 68, 75, 76, 83, 84, 90, 90, 96, 99, 100, 100, 104, 106, 116, 116, 116, 127, 129, 132, 175, 175, 179, 179], "ζ = 1/2": [37, 37, 39, 39, 41, 41, 45, 45, 58, 58, 64, 64, 72, 72, 82, 82, 85, 85, 87, 87, 90, 90, 104, 104, 106, 106, 118, 118, 120, 120, 128, 128, 176, 176, 176, 176]}, "(0, 0, ζ)": {"ζ = 0": [0, 0, 0, 28, 47, 47, 51, 51, 66, 66, 68, 71, 72, 78, 78, 79, 79, 79, 86, 88, 88, 103, 103, 104, 108, 116, 116, 117, 117, 124, 128, 146, 173, 175, 181, 182], "ζ = 1/4*": [18, 18, 29, 35, 46, 46, 50, 50, 62, 62, 63, 68, 71, 73, 73, 73, 83, 83, 92, 92, 94, 105, 105, 105, 107, 114, 114, 117, 117, 121, 129, 146, 173, 175, 181, 182], "ζ = 1/2": [35, 35, 36, 36, 48, 51, 54, 54, 54, 55, 55, 55, 69, 70, 75, 75, 78, 78, 98, 98, 101, 105, 105, 106, 106, 113, 113, 116, 116, 118, 129, 146, 173, 175, 181, 182]}}, "density_of_states": {"bin_width_cm-1": 10, "percent_of_modes": [0, 0, 1, 5, 11, 9, 9, 11, 8, 7, 10, 10, 6, 1, 0, 0, 0, 10, 1]}, "mean_frequency_cm-1": 91, "mean_frequency_by_element_cm-1": {"Ba": 84, "Sr": 103, "Te": 90}, "debye_temperature_of_the_mean_frequency_K": 175, "widest_gap_cm-1": 27, "branch_groups": [{"branches": 32, "range_cm-1": [0, 146], "kinetic_energy_percent": {"Te": 63, "Ba": 19, "Sr": 19}}, {"branches": 4, "range_cm-1": [173, 182], "kinetic_energy_percent": {"Te": 99}}], "zero_point_energy_meV_per_atom": 17.0, "vibrational_free_energy_meV_per_atom": {"50 K": 15, "100 K": 6, "200 K": -26, "298 K": -71, "600 K": -252, "1000 K": -552}, "vibrational_entropy_J_per_K_mol_atoms": {"50 K": 10.0, "100 K": 22.8, "200 K": 38.6, "298 K": 48.3, "600 K": 65.5, "1000 K": 78.2}, "isochoric_heat_capacity_J_per_K_mol_atoms": {"50 K": 14.9, "100 K": 21.3, "200 K": 23.9, "298 K": 24.5, "600 K": 24.8, "1000 K": 24.9}, "isochoric_specific_heat_at_298_K_J_per_g_K": 0.2, "mean_on_site_force_constant_N_per_m": {"Ba": 63, "Sr": 59, "Te": 76}, "rms_displacement_along_one_axis_at_298_K_Å": {"Ba": 0.118, "Sr": 0.119, "Te": 0.123}, "rms_displacement_along_one_axis_at_0_K_Å": {"Ba": 0.042, "Sr": 0.047, "Te": 0.043}, "rms_displacement_by_axis_at_298_K_Å": {"Ba": {"c": 0.108, "perpendicular to c": 0.122}, "Sr": {"c": 0.111, "perpendicular to c": 0.123}, "Te": {"c": 0.126, "perpendicular to c": 0.122}}}, "ground_state": {"method": "r²SCAN+rVV10", "program": "dft", "energy_above_hull_meV_per_atom": 14, "magnetic_order": "none"}, "notes_on_the_results": {"notes": ["The optical frequencies at Γ are without the shift of the longitudinal modes, which takes none above the highest.", "The zone's boundary is listed only where a wave doubles the cell. The softest mode there has 83% of its kinetic energy on Te and 17% on Sr, and moves the atoms mostly perpendicular to c. Sr moves furthest."]}, "run_times": {"this_property": ["r²SCAN+rVV10 single point (12 atoms, 128 k-points): 25 s on 4 vCPUs (AMD EPYC).", "r²SCAN+rVV10 single point, 27 runs: from 18 s (12 atoms, 128 k-points) to 65 s (24 atoms, 64 k-points) on 16 vCPUs (AMD EPYC), summing to 21 min.", "r²SCAN DFPT permittivity and Born charges with their ground state (12 atoms, 54 k-points, further k-points of its own for the field's response): 56 s on 16 vCPUs (AMD EPYC).", "phonopy, phonon spectrum and thermal properties from given force constants (12 atoms): 2 s on 4 vCPUs (Intel Xeon).", "phonopy, phonon density of states from given force constants (12 atoms): 2 s on 4 vCPUs (Intel Xeon).", "phonopy, phonon dispersion from given force constants (12 atoms): 2 s on 4 vCPUs (Intel Xeon).", "Together these used 5.8 vCPU-hours."]}}